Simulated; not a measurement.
{"formula": "Sc3Co2Ga7", "space_group": "P2/m", "property": "magnetic ground state among collinear orders", "method": {"name": "r²SCAN", "program": "dft", "known_error": "On metals of V to Ni other than oxides and halides in our tests, it told rightly whether a magnet has a net moment or is an antiferromagnet in 82 of 96, made strong magnets' net moments 14% too large on average, and gave moments to 13 of 22 that have no magnetic order. Its competing phases and elements may have used any of our builds. Put on one zero, their energies agreed within 0.13 meV per atom in nine of ten, but about one magnetic run in fifty ended in another state."}, "notes": ["The moments are spins alone, and a site's is that within a sphere whose radius is about 0.4 of its atom's shortest bond.", "r²SCAN puts the magnetic metals Cr, Fe and Co too low in energy beside many of their compounds, so one that has been made can seem unstable, most of all where that element is among its competing phases.", "Plain r²SCAN's moments in the antiferromagnetic metals that we tested were about right where the measured ones are large, but 1 to 2 μB too high where those are about 2 μB or less. Plain r²SCAN also gives moments, small or large, to many metals that have no magnetic order."], "caution": "Some of these results are doubtful; see the notes after them.", "values": {"magnetic_order": "antiferromagnetic", "kind_of_order_is_decided_in_this_method": true, "net_moment_μB_per_formula_unit": 0.0, "site_moments_μB": {"Co": [0.63, -0.63]}, "list_of_orders": [{"order": "the ground state's order (spins opposed in all of the Co–Co pairs at 3.97 Å)", "energy_meV_per_magnetic_atom": -5.0}, {"order": "no moments", "energy_meV_per_magnetic_atom": 0}]}, "structure": {"cell": {"a": 3.994, "b": 3.971, "c": 12.709, "beta": 98.98}, "sites": [["Sc", "1a", 0, 0, 0], ["Sc", "2n", 0.3175, 0.5, 0.6388], ["Co", "2m", 0.1284, 0, 0.261], ["Ga", "1e", 0.5, 0.5, 0], ["Ga", "2m", 0.2219, 0, 0.443], ["Ga", "2m", 0.4174, 0, 0.8318], ["Ga", "2n", 0.0831, 0.5, 0.1676]], "relaxed_in": "r²SCAN", "starting_structure": "a calculated one from the Alexandria database"}, "ground_state": {"method": "r²SCAN", "program": "dft", "energy_above_hull_meV_per_atom": 74}, "notes_on_the_results": {"notes": ["By their coarse meshes of k-points, the list's energies can be several meV off.", "Spins are opposed in all of the Co–Co pairs at 3.97 Å and in all at 3.99 Å. The spins form alternating (1 1 −2) layers, 2.7 Å apart. Only some starts reach its moments, and DFT often gives such a metal moments that the real one lacks, so this one's may not be real.", "This is the lowest state found from 15 collinear starts. The list's distances and energies, per Co, are from rougher runs with fewer k-points, on the structure relaxed from parallel spins. With the two compared states relaxed and with the full k-points, this state lies 6.3 meV per Co below the state without moments."]}}